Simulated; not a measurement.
{"formula": "Bi4NbO8Br", "space_group": "Pbcn", "property": "relaxed structure and formation energy", "method": {"name": "r²SCAN", "program": "dft", "known_error": "On oxides and halides in our tests, it missed measured formation enthalpies by 0.07 eV per atom and volumes by 1% on average. Its competing phases and elements may have used any of our builds. Put on one zero, their energies agreed within 0.13 meV per atom in nine of ten, but about one magnetic run in fifty ended in another state."}, "notes": ["The values with spin–orbit coupling rest on a further run, with no atom moved. All the others leave it out. In our tests on four compounds of Pb, formation energies lay 0.12 eV per atom below measured enthalpies on average without the coupling, and 0.03 below with it.", "The hull is built from a list of measured and predicted phases of these elements, in the same method. Most of those were relaxed by a learned potential and then loosely by DFT, which in a few left the potential's cell as it was.", "In our tests the cohesive energies of 22 transition metals missed by 0.4 eV per atom on average, and a compound carries its elements' errors in proportion.", "Without spin–orbit coupling, which lowers free atoms of Tl, Pb, Bi and Po, the cohesive energy is too high.", "A label such as Bi1 counts that element's sites, in the structure's order.", "The relaxed crystal is itself among the listed phases, one from the Materials Project.", "With spin–orbit coupling a gap in r²SCAN is usually too narrow, so it needn't be nearer the real one than the gap without."], "caution": "Some of these results are doubtful; see the notes after them.", "structure": {"cell": {"a": 5.52, "b": 5.577, "c": 29.411}, "sites": [["Bi", "8d", 0.0095, 0.4906, 0.0725], ["Bi", "8d", 0.0224, 0.0599, 0.8405], ["Nb", "4c", 0, 0.5049, 0.25], ["O", "8d", 0.094, 0.4303, 0.8141], ["O", "8d", 0.2426, 0.2538, 0.6096], ["O", "8d", 0.2481, 0.2035, 0.7357], ["O", "8d", 0.2498, 0.2444, 0.8918], ["Br", "4a", 0, 0, 0]], "relaxed_in": "r²SCAN", "before_relaxation": {"source": "a calculated one from the Materials Project", "space_group": "Pna2_1", "cell": {"a": 29.813, "b": 5.654, "c": 5.581}, "sites": [["Bi", "4a", 0.0726, 0.2425, 0], ["Bi", "4a", 0.0726, 0.7416, 0.4815], ["Bi", "4a", 0.1584, 0.1972, 0.5112], ["Bi", "4a", 0.1599, 0.694, 0.9692], ["Nb", "4a", 0.2497, 0.7572, 0.482], ["O", "4a", 0.1079, 0.005, 0.7393], ["O", "4a", 0.1084, 0.5024, 0.7383], ["O", "4a", 0.1093, 0.9954, 0.2458], ["O", "4a", 0.1102, 0.4946, 0.2355], ["O", "4a", 0.1874, 0.332, 0.8776], ["O", "4a", 0.1879, 0.8314, 0.5971], ["O", "4a", 0.2322, 0.5531, 0.2291], ["O", "4a", 0.2329, 0.0463, 0.2254], ["Br", "4a", 0.0015, 0.75, 0.989]]}}, "values": {"formation_energy_eV_per_atom": -1.745, "energy_above_hull_meV_per_atom": 0, "cohesive_energy_eV_per_atom": 4.57, "band_gap_eV": 2.22, "gap_is_direct": true, "least_direct_gap_eV": 2.22, "density_g_per_cm3": 8.34, "volume_Å3_per_atom": 16.17, "magnetic_order": "none", "formation_energy_with_spin_orbit_eV_per_atom": -1.613, "band_gap_with_spin_orbit_eV": 1.98, "least_direct_gap_with_spin_orbit_eV": 1.98, "dimensions_of_bonding": 3, "is_polar": false, "nearest_neighbours_Å": {"Nb–O": 1.86, "Bi–O": 2.21, "Bi–Br": 3.45}, "neighbours": {"Bi1": "4 O (2 at 2.21, 1 at 2.22 and 1 at 2.31 Å) and 4 Br at 3.45 to 3.55 Å [1 more O at 3.41 Å]", "Bi2": "7 O at 2.22 to 2.81 Å [2 more O at 3.36 to 3.42 Å]", "Nb": "6 O (2 at 1.86, 2 at 1.99 and 2 at 2.17 Å) [NbO₆ octahedron, uneven bonds, angles 81 to 103°]", "O1": "1 Nb at 1.99 Å and 2 Bi at 2.24 and 2.37 Å", "O2": "4 Bi (3 at 2.21 to 2.34 and 1 at 2.73 Å)", "O3": "2 Nb at 1.86 and 2.17 Å (154° apart) and 1 Bi at 2.81 Å", "O4": "4 Bi (3 at 2.21 to 2.31 and 1 at 2.64 Å)", "Br": "8 Bi at 3.45 to 3.55 Å"}, "shortest_distances_of_other_pairs_Å": {"Bi–Bi": 3.59, "Bi–Nb": 3.6, "Nb–Nb": 3.92}, "lowest_mixture_of_other_formulas": [{"formula": "Bi24O31Br10", "space_group": "P1", "share_of_atoms": 0.464, "formation_energy_eV_per_atom": -1.3, "structure_is_from": "the Materials Project"}, {"formula": "Bi4Nb2O11", "space_group": "P-1", "share_of_atoms": 0.364, "formation_energy_eV_per_atom": -2.01, "structure_is_by_analogy": true}, {"formula": "BiNbO4", "space_group": "Pnna", "share_of_atoms": 0.171, "formation_energy_eV_per_atom": -2.304, "structure_is_from": "the Materials Project"}], "energy_above_that_mixture_meV_per_atom": -14}, "notes_on_the_results": {"notes": ["DFT reaches this structure both by itself and after a learned potential has taken the relaxation's first steps. No distortion of lower symmetry was looked for, except any that an order of spins or orbitals brings, so the crystal may be unstable against one.", "The crystal's relaxation began in space group Pna2_1 with 56 atoms in the primitive cell, and ended within 0.03 Å of the higher symmetry of space group Pbcn.", "Through its 4 O and 4 Br, Bi1 shares faces with 5 Bi, edges with 8 Bi, and corners with 8 Bi. Through its 7 O, Bi2 shares edges with 6 Bi and 1 Nb, and corners with 2 Bi and 2 Nb. Through its 6 O, Nb shares edges with 2 Bi, and corners with 4 Bi and 4 Nb (Nb–O–Nb 154°).", "The formation energy is relative to rhombohedral Bi, bcc Nb, O₂ molecules and solid Br₂.", "No other structure of this formula was found to lie lower.", "No moments survive from a start with parallel spins.", "The band gap is direct, at Γ.", "Its band edges weren't searched for again with spin–orbit coupling, so its gap with that may be too wide.", "Without spin–orbit coupling, a wide gap in r²SCAN of an oxide of Bi is typically within about 10% of the measured edge of absorption."]}, "run_times": {"relaxation_and_ground_state": ["The learned potential PET-MAD, first guess at the structure, which DFT may not use (56 atoms): 15 s on 4 vCPUs (Intel Xeon).", "r²SCAN single point, 2 runs (56 atoms, 18 k-points, spin-polarised): 29 to 34 s each on 16 vCPUs (AMD EPYC).", "r²SCAN single point (56 atoms, 12 k-points): 31 s on 4 vCPUs (AMD EPYC).", "r²SCAN relaxation, 3 runs (56 atoms): from 28 s (12 k-points, 8 steps) to 48 s (18 k-points, 9 steps) on 16 vCPUs (AMD EPYC), summing to 1.8 min.", "r²SCAN single point with band energies, 2 runs (56 atoms, 18 k-points): 22 s (bands at 9 k-points) and 52 s (bands at 45 k-points) on 16 vCPUs (AMD EPYC).", "r²SCAN+SOC single point with band energies (56 atoms, 12 k-points, bands at 10 k-points): 66 s on 16 vCPUs (AMD EPYC).", "Together these used 85 vCPU-minutes."]}}